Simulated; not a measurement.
{"formula": "Ba2BiInSe5", "space_group": "Cmc2_1", "property": "point defect", "of": {"defect": "interstitial H"}, "method": {"name": "HSE06 supercell at one k-point, with the atoms held where r²SCAN+rVV10 left them after a search in PBEsol, and corrected for its size", "program": "VASP 6.6.1, with our DFT code for the band gap and the permittivities, and pydefect 0.10.1 for the correction", "known_error": "Hydrogen's levels were 0.09 eV from measured ones on average in eight semiconductors."}, "notes": ["Charges from +1 to −1 were calculated, in a supercell of 54 atoms whose images lie 11.5 Å apart. There, at one mean-value k-point, away from Γ, VASP relaxed eleven defect structures with PBEsol, and then, with r²SCAN+rVV10, the best at each charge that the defect held. A relaxation stops, often at its first step in the second functional, once it is predicted to gain under 4 meV more in the first or 8 meV in the second, and that gain is counted. One that runs out of steps may have up to 50 meV left. The size correction (after Kumagai and Oba) uses a static permittivity of 16 to 37 by axis.", "Only its likeliest places were calculated, so a lower one may have been missed. Only the nearest neighbours are listed, so longer bonds may be left out."], "caution": "The crystal's structure or ground state is in some doubt; see the notes after the results.", "values": {"host_band_gap_eV": 1.78, "stable_charges": [1, -1], "transition_levels": [{"charges": "+1/-1", "above_valence_band_eV": 1.46, "below_conduction_band_eV": 0.32}]}, "structure": {"cell": {"a": 4.325, "b": 19.093, "c": 13.23}, "sites": [["Ba", "4a", 0, 0.1134, 0], ["Ba", "4a", 0, 0.129, 0.3735], ["Bi", "4a", 0, 0.2163, 0.6632], ["In", "4a", 0, 0.442, 0.2438], ["Se", "4a", 0, 0.045, 0.6322], ["Se", "4a", 0, 0.2847, 0.0177], ["Se", "4a", 0, 0.3125, 0.32], ["Se", "4a", 0, 0.3585, 0.6843], ["Se", "4a", 0, 0.4957, 0.914]], "relaxed_in": "r²SCAN+rVV10", "starting_structure": "a measured one from the Crystallography Open Database"}, "ground_state": {"method": "r²SCAN+rVV10", "program": "our DFT code", "energy_above_hull_meV_per_atom": 0, "magnetic_order": "none"}, "notes_on_the_results": {"notes": ["VASP then ran HSE06 on two of the defect's structures and on the perfect cell, with the atoms held. Those are the states that were stable in r²SCAN or might become so, and the hybrid hasn't tested any other charge. The valence-band top is the perfect cell's highest level, moved by r²SCAN's step from its k-point to the true top, and the gap of 1.8 eV is HSE06's by our DFT code. These values leave out spin–orbit coupling, which narrows the ground state's gap by 0.10 eV.", "As the Fermi level rises through the gap, the defect's charge goes from +1 to −1. (+1/−1) lies 1.46 eV above the valence-band top and 0.32 eV below the conduction-band bottom. It takes more than one electron at once (negative U), and there the charge 0 lies 0.31 eV higher by a hydrogen-like estimate.", "Counting from the valence-band top, the study from r²SCAN+rVV10's energies, in the same gap, has (+1/−1) at 1.39 eV.", "At a charge of +1, it has 1 Se at 1.51 Å. At a charge of −1, it has 1 Bi at 1.91 Å.", "The remaining notes are on the crystal's structure and ground state.", "Spin–orbit coupling narrows the gap in r²SCAN+rVV10 little, if at all. In our tests on such compounds of Pb, Bi or Po, that gap was typically 20 to 30% narrower than HSE06's, which may itself be too wide."]}, "run_times": {"this_property": ["Our DFT code, r²SCAN single point, 2 runs (18 atoms): 53 s (20 k-points) and 2.5 min (80 k-points) on 4 vCPUs (Intel Xeon).", "Our DFT code, r²SCAN single point with band energies (18 atoms, 20 k-points, bands at 48 k-points): 37 s on 16 vCPUs (AMD EPYC).", "Our DFT code, r²SCAN single point with band energies, 3 runs (18 atoms): from 70 s (20 k-points, bands at 6 k-points) to 82 s (60 k-points, bands at 4 k-points) on 4 vCPUs (Intel Xeon), summing to 3.9 min.", "Our DFT code, HSE06 single point with band energies (18 atoms, 24 k-points, bands at 1 k-point): 3.5 min on 32 vCPUs (AMD EPYC).", "Our DFT code, r²SCAN DFPT Γ-point phonons, permittivity and Born charges with their ground state (18 atoms, 40 k-points, further k-points of its own for the field's response): 18 min on 4 vCPUs (Intel Xeon 6975P-C).", "pydefect, finite-size charge corrections, 13 runs: 2 to 4 s each on 4 vCPUs (AMD EPYC), summing to 40 s.", "Its runs, timed or not, include those on the perfect crystal, and the semilocal search for the defect's structures."]}}